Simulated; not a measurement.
{"formula": "Ti3VTe6", "space_group": "R-3", "property": "band gap", "method": {"name": "HSE06, without phonons or spin–orbit coupling", "program": "dft", "known_error": "In our tests HSE06 left no gap in two magnets that are measured to have one of about 1 eV or more."}, "notes": ["The calculation keeps the crystal's symmetry, so it could miss a gap that needs orbitals or charges to order, or atoms to pair.", "The remaining notes are on the crystal's structure and ground state.", "r²SCAN+rVV10 can give a metal moments that are too large, or that the real one lacks, and can choose the wrong order."], "caution": "Some of these results are doubtful; see the notes after them.", "structure": {"cell": {"a": 6.724, "c": 19.465}, "sites": [["Ti", "3a", 0, 0, 0], ["Ti", "6c", 0, 0, 0.3337], ["V", "3b", 0, 0, 0.5], ["Te", "18f", 0.0001, 0.3377, 0.4189]], "relaxed_in": "r²SCAN+rVV10", "starting_structure": "a guess, made by putting other elements into another crystal's structure, and relaxing or resizing it with learned potentials"}, "values": {"band_gap_eV": 0.0}, "ground_state": {"method": "r²SCAN+rVV10", "program": "dft", "energy_above_hull_meV_per_atom": 4, "band_gap_eV": 0.0, "band_gap_with_spin_orbit_eV": 0.0, "magnetic_order": "ferromagnetic", "kind_of_order_is_decided_in_this_method": false}, "notes_on_the_results": {"notes": ["It isn't counted as a half-metal in HSE06: the minority spin has a gap of 0.11 eV, but the Fermi level lies at or beyond its lower edge.", "HSE06's state is the lower of two that were found with the d or f orbitals filled differently, by 23 meV per atom.", "The remaining notes are on the crystal's structure and ground state.", "The magnetic order is undecided, since the lowest states are too close to rank with confidence."]}, "run_times": {"this_property": ["HSE06 single point with band energies, 2 runs (10 atoms, 4×4×4 k-mesh, bands at 6 k-points, spin-polarised): 7.0 to 81 min each on 16 vCPUs (AMD EPYC).", "PBEsol+U single point, 6 runs (10 atoms, 16 k-points, spin-polarised): 9 s to 3.2 min each on 4 vCPUs (AMD EPYC), summing to 10 min.", "PBEsol+U search for the lowest filling of the orbitals (10 atoms, 16 k-points, spin-polarised, light settings): 5.1 min on 4 vCPUs (AMD EPYC).", "PBEsol+U single point, 2 runs (10 atoms, 16 k-points, spin-polarised): 10 to 25 s each on 4 vCPUs (AMD EPYC).", "Together these used 24 vCPU-hours."]}}